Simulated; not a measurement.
{"formula": "BiVO3F", "space_group": "P2_1/c", "property": "band gap and magnetic moments under pressure", "method": {"name": "r²SCAN+U (U = 1 eV on V), from cells of slightly less and more volume with the shape and atoms relaxed, at 0 K", "program": "dft", "known_error": "In our tests of r²SCAN on nine mostly stiff crystals without moments, the gap's dE/d ln V was on average 1.0 eV from the measured one and its dE/dP 7 meV per GPa, though a soft crystal's error per GPa can be many times that, and those tests say nothing of a magnet's slopes."}, "notes": ["The slopes leave out spin–orbit coupling, which can change them.", "The remaining notes are on the crystal's structure and ground state.", "r²SCAN+U can choose the wrong magnetic order, or give one to a crystal that really has none.", "A U can give moments to a compound with one d electron that really has none, as it does the metal SrVO₃, and VO₂, whose ions really pair."], "caution": "The crystal's structure or ground state is in some doubt; see the notes after the results.", "structure": {"cell": {"a": 5.285, "b": 4.962, "c": 13.217, "beta": 107.32}, "sites": [["Bi", "4e", 0.222, 0.2026, 0.1684], ["V", "4e", 0.3717, 0.2222, 0.428], ["O", "4e", 0.0779, 0.1234, 0.3506], ["O", "4e", 0.3987, 0.0766, 0.5673], ["O", "4e", 0.4611, 0.0987, 0.8079], ["F", "4e", 0.2634, 0.5581, 0.4855]], "relaxed_in": "r²SCAN+U (U = 1 eV on V)", "starting_structure": "a calculated one from the Open Quantum Materials Database"}, "values": {"gap_slope_with_pressure_meV_per_GPa": -47.0, "gap_slope_with_log_volume_eV": 2.76, "least_direct_gap_slope_with_log_volume_eV": 2.68, "log_moment_slope_with_log_volume": 0.23, "hydrostatic_bulk_modulus_GPa": 58.6}, "ground_state": {"method": "r²SCAN+U", "program": "dft", "energy_above_hull_meV_per_atom": 3, "band_gap_eV": 1.76, "band_gap_with_spin_orbit_eV": 1.67, "magnetic_order": "ferromagnetic", "kind_of_order_is_decided_in_this_method": false}, "notes_on_the_results": {"notes": ["With 2% less and more volume (steps of 0.02 in ln V), and the shape and atoms relaxed, in the same magnetic order, the pressure changes by +1.27 and −1.08 GPa, which is a bulk modulus of 58.6 GPa. Each 1% of volume changes a by 0.64%, b by 0.26% and c by 0.15%, and the angles too.", "The r²SCAN+U gap changes by −54 meV when squeezed and by +57 meV when stretched, so dE/d ln V is 2.76 eV and dE/dP is −47.0 meV per GPa.", "The least direct gap changes by −52 meV when squeezed and by +55 meV when stretched, so its dE/d ln V is 2.68 eV and its dE/dP is −45.7 meV per GPa.", "The integral of the spin density's size, which is 0.21 μB per atom, changes by −0.45% when squeezed and by +0.46% when stretched, so d ln m/d ln V is 0.23. The net moment doesn't change.", "The remaining notes are on the crystal's structure and ground state.", "The magnetic order is undecided, since the lowest states are too close to rank with confidence.", "The gap depends on the order: in r²SCAN+U and on the same k-points, another state, with opposed spins and no net moment, has a gap that is 0.13 eV wider."]}, "run_times": {"this_property": ["r²SCAN+U relaxation in a fixed cell, 7 runs (24 atoms, 120 k-points, spin-polarised): from 42 s (2 steps) to 1.9 min (6 steps) on 16 vCPUs (Intel Xeon), summing to 10 min.", "r²SCAN+U single point with band energies, 3 runs (24 atoms, 120 k-points, bands at 43 k-points, spin-polarised): 23 to 43 s each on 16 vCPUs (Intel Xeon), summing to 96 s.", "Together these used 3.1 vCPU-hours."]}}